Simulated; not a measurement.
{"formula": "VPS4", "space_group": "C2/m", "property": "refractive index and optical absorption", "method": {"name": "r²SCAN+rVV10 by independent particles, moved to HSE06's gap, without excitons, local fields, phonons or spin–orbit coupling", "program": "dft", "known_error": "We have no test on magnets, and in our tests on 54 other crystals with direct gaps over 1.2 eV, it missed the refractive index measured below the gap by 3% on average."}, "notes": ["HSE06 can open a false gap in a magnetic chalcogenide, pnictide or intermetallic compound of V, Cr, Fe, Co or Ni that is really a metal, or make a real gap far too wide: in one of our tests three times the measured one.", "The onsets share the error of HSE06's gap. In our tests on 44 magnetic insulators of 3d metals, HSE06 missed the measured gap, mostly an edge of absorption, by 0.7 eV on average, and was usually too wide.", "The remaining notes are on the crystal's structure and ground state.", "r²SCAN+rVV10 can choose the wrong magnetic order, or give one to a crystal that really has none."], "caution": "Some of these results are doubtful; see the notes after them.", "structure": {"cell": {"a": 12.694, "b": 3.263, "c": 5.933, "beta": 116.87}, "sites": [["V", "2a", 0, 0, 0], ["P", "2d", 0, 0.5, 0.5], ["S", "4i", 0.1156, 0, 0.774], ["S", "4i", 0.3856, 0, 0.7003]], "relaxed_in": "r²SCAN+rVV10", "starting_structure": "a calculated one from the Alexandria database"}, "values": {"refractive_index_at_long_wavelengths": 3.87, "electronic_permittivity": 15.0, "refractive_index_at_589_nm": 3.67, "refractive_index_at_589_nm_by_polarisation": {"along b": 3.36, "nearly perpendicular to the bc plane": 2.71, "at 5° from c": 4.79}, "birefringence_at_long_wavelengths": 1.775, "birefringence_at_589_nm": 2.082, "abbe_number": null, "onset_of_direct_absorption_at_1_per_μm_eV": 0.89, "onset_above_band_gap_eV": 0.0, "onset_of_direct_absorption_at_10_per_μm_eV": 1.24, "direct_absorption_at_589_nm_per_μm": 45, "efficiency_of_an_ideal_solar_cell_0.5_μm_thick_by_direct_absorption_percent": 29.0}, "ground_state": {"method": "r²SCAN+rVV10", "program": "dft", "energy_above_hull_meV_per_atom": 58, "magnetic_order": "antiferromagnetic"}, "notes_on_the_results": {"notes": ["Every transition is moved up by 0.71 eV, which makes the least direct gap 0.89 eV, as in HSE06. That is also its band gap.", "The transition across r²SCAN+rVV10's least direct gap is weak: its Kane energy 2|p|²/m is 0.84 eV, as a mean over polarisations. The first transition at that point whose mean Kane energy is 1 eV or more lies 2.88 eV higher.", "Some polarisation reaches 1 per μm at 0.89 eV, and at 1.53 eV all of them do, a spread of 0.63 eV. The first polarisation lies along b and the last at 26° from a, 89° apart.", "Up to 8 eV, the mean ε₂, smoothed by 0.1 eV, has peaks of 16 at 1.8 eV and 13 at 6.1 eV.", "Light of 589 nm lies above the direct gap, so the index there is the real part of a complex one, which we haven't tested and which can change fast with the wavelength. The mean index doesn't rise from 656 nm to 486, where it is 3.61 and 2.15, so it has no Abbe number.", "Sunlight (AM1.5G) offers 52.1 mA/cm² above the band gap of 0.89 eV, of which a film 500 nm thick on a mirror, with no reflection at its front, absorbs 52.1. With only the radiative loss of a perfect absorber with that gap, a film's efficiency would be 29.0%. That is as uncertain as the absorption near the edge.", "The shift exceeds the gap that it corrects, so the strength of the absorption near the edge is uncertain. Where that absorption is strong, the index is uncertain too, even at long wavelengths. In a magnet one shift for all transitions is crude, and those within an ion's own shell, which colour many such crystals, are missing. Local fields would lower the index and the absorption most for light polarised perpendicular to its layers. In our tests on four layered semiconductors, that index less the one within the layers was 0.2 to 0.6 too high, so a large birefringence may be half the real one, and a small one many times too small or of the wrong sign.", "The remaining notes are on the crystal's structure and ground state.", "The crystal lies 58 meV per atom above another structure of this formula, one built by analogy in space group C2/m too but 13% larger in volume.", "Calculated moments can open a gap as narrow as this crystal's in one that is really a metal, as r²SCAN's do in TaSe₂, though a real gap may also be wider."]}, "run_times": {"this_property": ["HSE06 single point with band energies, 3 runs (12 atoms, 36 k-points, bands at 7 k-points, spin-polarised): 20 to 31 s each on 16 vCPUs, summing to 80 s.", "PBEsol+U single point, 6 runs (12 atoms, 3×3×3 k-mesh, spin-polarised): 5 to 11 s each on 4 vCPUs, summing to 41 s.", "PBEsol+U search for the lowest filling of the orbitals (12 atoms, 3×3×3 k-mesh, spin-polarised, light settings): 7 s on 4 vCPUs (Intel Xeon).", "r²SCAN+rVV10 single point with independent-particle optics (12 atoms, 6×6×6 k-mesh, 96 bands, k·p interpolation between the k-points, spin-polarised): 27 s on 16 vCPUs (AMD EPYC).", "r²SCAN+rVV10 single point with independent-particle optics (12 atoms, 6×6×6 k-mesh, 1 k-point for the optics, 25 empty bands, spin-polarised): 28 s on 16 vCPUs (AMD EPYC).", "Together these used 39 vCPU-minutes."]}}